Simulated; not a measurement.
{"formula": "TiBe2", "space_group": "Fd-3m", "property": "plasma frequency and Fermi velocity", "method": {"name": "r²SCAN", "program": "The DFT code and BoltzTraP2 26.3.1", "known_error": "In our tests on 28 metals, its plasma frequencies missed the measured ones by 13% in the median and were mostly too high, most of all in the magnets Fe and FeSn, at 1.7 and 2.6 times the measured."}, "notes": ["BoltzTraP2 interpolated the bands from 256 irreducible k-points. The sums over the Fermi surface are at 300 K, without spin–orbit coupling. The plasma frequency is Drude's, unscreened. All electrons are taken to have one mean free path λ, which isn't calculated. Correlations that make electrons heavier are left out.", "These are the figures of the magnetic order that is given, and can change much with that order.", "The remaining notes are on the crystal's structure and ground state.", "r²SCAN can give a metal moments that are too large, or that the real one lacks, and can choose the wrong order."], "values": {"plasma_frequency_eV": 3.59, "rms_fermi_velocity_1e5_m_per_s": 3.94, "resistivity_times_mean_free_path_1e-16_ohm_m2": 15.9, "spin_polarisation_of_current_percent": 10}, "structure": {"origin_choice": 2, "cell": {"a": 6.432}, "sites": [["Ti", "8a", 0.125, 0.125, 0.125], ["Be", "16d", 0.5, 0.5, 0.5]], "relaxed_in": "r²SCAN", "starting_structure": "a calculated one from the Materials Project"}, "ground_state": {"method": "r²SCAN", "program": "dft", "energy_above_hull_meV_per_atom": 0, "magnetic_order": "ferromagnetic"}, "notes_on_the_results": {"notes": ["The mean plasma frequency is 2.66 eV for the majority spin and 2.40 eV for the minority spin, which add in squares. In these sums the two spins have 0.26 and 0.10 states per eV and atom, with root-mean-square velocities of 3.43 and 5.04 × 10⁵ m/s. With one relaxation time, the current's spin polarisation is 10%, in favour of the majority spin."]}, "run_times": {"this_property": ["r²SCAN single point with band energies, 2 runs (6 atoms, 11×11×11 k-mesh, spin-polarised): 7 s (bands at 47 k-points) and 9 s (bands at 120 k-points) on 4 vCPUs (AMD EPYC).", "r²SCAN single point with band energies, 3 runs (6 atoms, 11×11×11 k-mesh, spin-polarised): from 5 s (bands at 256 k-points) to 8 s (bands at 320 k-points) on 16 vCPUs (AMD EPYC), summing to 21 s.", "BoltzTraP2, band interpolation and Boltzmann transport, 3 runs (6 atoms): from 9 s (9 bands, 47 irreducible k-points) to 10 s (10 bands, 256 irreducible k-points) on 4 vCPUs (Intel Xeon), summing to 29 s.", "Together these used 8.6 vCPU-minutes."]}}